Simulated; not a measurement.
{"material": "amorphous Ta₀.₉La₀.₁O₁.₄₆N₀.₆₃ on GaN", "family": "amorphous insulators on GaN and silicon carbide", "design": {"channel": "GaN", "host": "Ta", "guest": "La", "share": 0.1, "nitrogen": 0.3}, "what": "one cell of amorphous Ta₀.₉La₀.₁O₁.₄₆N₀.₆₃", "formula": "La3Ta29N20O47", "method": "Quenched from the melt with the learned potential PET-MAD, which also gave the vibrations, and relaxed with its cell in r²SCAN (our DFT code). The gap with vibrations is from one snapshot, so its difference from the gap at rest is noisy. A gap is at Γ. It passes over one filled level for every 20 anions, and up to as many empty ones that are spread over fewer than ten atoms. The optical permittivity is from r²SCAN in VASP.", "check_against_measurements": {"summary": "Barriers for holes were compared with 18 photoemission values from three groups, mostly of simple oxides on GaN. A change of insulator within one group's values was 0.63 eV off, against 1.03 eV for predicting no change, but among the metal oxides alone it was hardly better than predicting no change. Barriers for electrons failed the same check (1.6 eV off, no better than no change), and oxynitrides, the interface's own dipole and the other properties are unchecked.", "properties": {"barrier for holes": {"bar": "missed, with an error in a change of 0.63 eV, where 0.5 was allowed and predicting no change gives 1.03", "least_change_taken_as_resolved": "0.65 eV"}}, "failed": {"barrier for electrons": "an error in a change of 1.63 eV, against a bar of 0.50 and 1.60 for predicting no change"}}, "known_limit": "Against 12 measured cases on GaN and SiC, ten of this method's conduction edges were within about 0.8 eV, as often high as low. MgO's was about 3 eV too low, and that of an oxide of Al and Ti 1.5 eV too high. So a change in the barrier for electrons between insulators was no better than predicting none.", "caveats": ["By our own rule, a cell is partly crystallised if its cations' strongest Bragg peak is over half a perfect crystal's. Glassy ones have 0.15 to 0.4 of it, and some lie between.", "The hybrid's gaps of these glasses can miss those of real films by about 2 eV either way. Silica's is 9.9 eV against a measured 8.9 (Afanas'ev and Stesmans, 2000), and MgO's barriers on GaN are 2.3 eV for holes and 0.1 for electrons, against a measured 1.2 and 2.8 (Supardan and colleagues, 2019)."], "quench_ps": 13.8, "partly_crystallised": false, "density_g_cm3": 7.724, "optical_permittivity_zz": 5.091, "gap_ev": {"r2scan": 2.812, "hse06": 3.609, "dielectric_dependent_pbe0": 3.945, "dielectric_dependent_pbe0_with_vibrations": 3.892}, "cations": {"La": {"anions_around": 7.0, "median_bond_angstrom": 2.546}, "Ta": {"anions_around": 5.517, "median_bond_angstrom": 2.004}}, "largest_force_left_ev_angstrom": 0.05, "structure_from_learned_potential": {"lattice_angstrom": [[11.267, 0.0, 0.0], [0.0, 11.267, 0.0], [0.0, 0.0, 11.267]], "sites_fractional": [["La", 0.0359, 0.1094, 0.3606], ["Ta", 0.8605, 0.9045, 0.4806], ["La", 0.8579, 0.1814, 0.6996], ["Ta", 0.8677, 0.7122, 0.0079], ["Ta", 0.1595, 0.7794, 0.192], ["O", 0.0918, 0.9186, 0.2283], ["O", 0.6935, 0.2895, 0.7056], ["Ta", 0.6815, 0.2517, 0.0117], ["O", 0.4833, 0.8815, 0.4451], ["O", 0.3151, 0.1511, 0.8617], ["O", 0.404, 0.2782, 0.1796], ["N", 0.6261, 0.6086, 0.4503], ["O", 0.1712, 0.5489, 0.8615], ["Ta", 0.4903, 0.1253, 0.2149], ["O", 0.1305, 0.5139, 0.5538], ["N", 0.7466, 0.7758, 0.8981], ["O", 0.4344, 0.3142, 0.51], ["O", 0.0919, 0.4744, 0.3077], ["Ta", 0.9111, 0.3622, 0.9589], ["N", 0.4516, 0.0678, 0.6025], ["O", 0.3401, 0.9206, 0.8533], ["O", 0.7524, 0.7211, 0.1414], ["Ta", 0.7274, 0.3111, 0.3393], ["O", 0.8649, 0.2354, 0.3167], ["Ta", 0.5046, 0.4667, 0.4976], ["N", 0.8308, 0.965, 0.0761], ["Ta", 0.1286, 0.3431, 0.5766], ["Ta", 0.7939, 0.5684, 0.5119], ["O", 0.1077, 0.3529, 0.7484], ["O", 0.7036, 0.1265, 0.9033], ["O", 0.8388, 0.9324, 0.3217], ["O", 0.2917, 0.8658, 0.6301], ["O", 0.2432, 0.2267, 0.6537], ["O", 0.9888, 0.2735, 0.5435], ["N", 0.0471, 0.8152, 0.6981], ["Ta", 0.9605, 0.1026, 0.0478], ["Ta", 0.4178, 0.8999, 0.0025], ["O", 0.0753, 0.9974, 0.9688], ["N", 0.5321, 0.7729, 0.6665], ["N", 0.8461, 0.2416, 0.0689], ["Ta", 0.655, 0.6023, 0.266], ["O", 0.0338, 0.4349, 0.0576], ["O", 0.7857, 0.7553, 0.535], ["O", 0.3637, 0.5565, 0.4925], ["Ta", 0.7152, 0.8942, 0.1882], ["Ta", 0.1893, 0.4892, 0.0081], ["Ta", 0.0109, 0.9225, 0.8291], ["O", 0.7635, 0.4007, 0.4773], ["Ta", 0.1413, 0.9299, 0.6036], ["N", 0.1009, 0.0473, 0.7319], ["N", 0.5651, 0.9332, 0.8292], ["Ta", 0.2122, 0.5614, 0.4011], ["O", 0.987, 0.6934, 0.1668], ["N", 0.9352, 0.6165, 0.4256], ["O", 0.8892, 0.5662, 0.9455], ["N", 0.791, 0.4939, 0.2514], ["O", 0.8556, 0.9798, 0.814], ["Ta", 0.5611, 0.042, 0.4616], ["Ta", 0.4422, 0.4504, 0.1921], ["O", 0.6291, 0.2369, 0.1831], ["N", 0.8124, 0.5617, 0.6758], ["N", 0.4056, 0.0741, 0.0746], ["O", 0.3175, 0.5044, 0.2753], ["N", 0.7294, 0.3934, 0.941], ["O", 0.8944, 0.0568, 0.5357], ["Ta", 0.9519, 0.5607, 0.2726], ["Ta", 0.3349, 0.1728, 0.5076], ["Ta", 0.7135, 0.4412, 0.7646], ["O", 0.6501, 0.7753, 0.3155], ["O", 0.1967, 0.6283, 0.0922], ["N", 0.5606, 0.4335, 0.3205], ["O", 0.5767, 0.4708, 0.642], ["O", 0.0576, 0.1511, 0.1645], ["N", 0.1927, 0.7133, 0.3444], ["N", 0.6862, 0.9481, 0.5266], ["O", 0.0328, 0.89, 0.4728], ["O", 0.199, 0.0583, 0.4938], ["N", 0.5937, 0.917, 0.067], ["Ta", 0.606, 0.7868, 0.5053], ["Ta", 0.1568, 0.2028, 0.8162], ["La", 0.0146, 0.6091, 0.7447], ["O", 0.6086, 0.5661, 0.8365], ["N", 0.9934, 0.2093, 0.901], ["O", 0.3058, 0.842, 0.1103], ["O", 0.2029, 0.3003, 0.9661], ["O", 0.3557, 0.4357, 0.0351], ["N", 0.4085, 0.1117, 0.3607], ["O", 0.002, 0.7766, 0.9304], ["Ta", 0.4378, 0.925, 0.7071], ["Ta", 0.5911, 0.727, 0.8314], ["O", 0.5382, 0.5832, 0.1433], ["Ta", 0.3629, 0.2359, 0.0002], ["O", 0.6091, 0.0125, 0.2794], ["Ta", 0.7032, 0.9541, 0.9275], ["O", 0.8881, 0.3859, 0.7879], ["O", 0.644, 0.1923, 0.428], ["O", 0.4736, 0.7419, 0.9473], ["O", 0.5132, 0.2807, 0.9563], ["O", 0.2113, 0.2893, 0.4384]]}, "structure_after_r2scan": {"lattice_angstrom": [[11.269, -0.343, 0.081], [-0.343, 11.26, 0.187], [0.081, 0.187, 11.361]], "sites_fractional": [["La", 0.04, 0.206, 0.3711], ["Ta", 0.8578, 0.9299, 0.4661], ["La", 0.8554, 0.1846, 0.7013], ["Ta", 0.8663, 0.7045, 0.0145], ["Ta", 0.158, 0.7459, 0.1852], ["O", 0.0868, 0.8783, 0.1955], ["O", 0.6948, 0.2933, 0.7021], ["Ta", 0.6822, 0.2486, 0.009], ["O", 0.4832, 0.8821, 0.4479], ["O", 0.3138, 0.1371, 0.8713], ["O", 0.3995, 0.2732, 0.1744], ["N", 0.6159, 0.618, 0.4443], ["O", 0.1779, 0.5514, 0.8492], ["Ta", 0.4854, 0.1283, 0.2199], ["O", 0.1498, 0.5133, 0.5698], ["N", 0.7459, 0.7706, 0.9073], ["O", 0.4486, 0.3028, 0.5181], ["O", 0.0905, 0.4373, 0.3288], ["Ta", 0.9155, 0.3634, 0.9496], ["N", 0.4577, 0.0633, 0.6038], ["O", 0.3479, 0.9139, 0.8514], ["O", 0.7565, 0.7336, 0.1482], ["Ta", 0.7074, 0.3405, 0.3273], ["O", 0.8773, 0.3353, 0.3148], ["Ta", 0.5156, 0.4597, 0.5001], ["N", 0.8296, 0.9775, 0.0678], ["Ta", 0.1517, 0.3461, 0.6082], ["Ta", 0.7846, 0.5831, 0.5089], ["O", 0.1275, 0.3418, 0.7735], ["O", 0.7083, 0.1274, 0.9003], ["O", 0.837, 0.95, 0.3087], ["O", 0.2834, 0.8711, 0.6296], ["O", 0.2546, 0.2173, 0.6701], ["O", 0.0037, 0.2914, 0.5682], ["N", 0.0493, 0.8143, 0.7256], ["Ta", 0.9542, 0.1102, 0.0544], ["Ta", 0.4214, 0.8926, 0.0025], ["O", 0.0872, 0.0367, 0.9535], ["N", 0.53, 0.7646, 0.6651], ["N", 0.8459, 0.2443, 0.0717], ["Ta", 0.6428, 0.6185, 0.2629], ["O", 0.0427, 0.4239, 0.0456], ["O", 0.7846, 0.7622, 0.5097], ["O", 0.3717, 0.5361, 0.4825], ["Ta", 0.7113, 0.9037, 0.1844], ["Ta", 0.1998, 0.4785, 0.9902], ["Ta", 0.006, 0.9255, 0.838], ["O", 0.7113, 0.4154, 0.4772], ["Ta", 0.1309, 0.9297, 0.6064], ["N", 0.0896, 0.0482, 0.7255], ["N", 0.5754, 0.9251, 0.8168], ["Ta", 0.2179, 0.5379, 0.402], ["O", 0.9884, 0.6467, 0.172], ["N", 0.9357, 0.5835, 0.4335], ["O", 0.9021, 0.5704, 0.9383], ["N", 0.7713, 0.5143, 0.2476], ["O", 0.8539, 0.9774, 0.8037], ["Ta", 0.5639, 0.0445, 0.4602], ["Ta", 0.4355, 0.4512, 0.1806], ["O", 0.6267, 0.25, 0.1811], ["N", 0.8071, 0.5711, 0.6708], ["N", 0.4092, 0.0648, 0.0807], ["O", 0.3081, 0.4866, 0.2637], ["N", 0.7351, 0.3913, 0.9359], ["O", 0.9042, 0.0835, 0.511], ["Ta", 0.9458, 0.5184, 0.2859], ["Ta", 0.3375, 0.1653, 0.5201], ["Ta", 0.7114, 0.4436, 0.7618], ["O", 0.6385, 0.7891, 0.3092], ["O", 0.2039, 0.61, 0.0793], ["N", 0.5522, 0.4353, 0.3112], ["O", 0.5711, 0.4747, 0.6502], ["O", 0.0421, 0.1424, 0.184], ["N", 0.1944, 0.6873, 0.3421], ["N", 0.6885, 0.9537, 0.5258], ["O", 0.0156, 0.8769, 0.4941], ["O", 0.191, 0.0641, 0.4975], ["N", 0.594, 0.9113, 0.06], ["Ta", 0.6013, 0.7872, 0.5051], ["Ta", 0.1541, 0.1779, 0.8332], ["La", 0.0179, 0.5986, 0.7296], ["O", 0.609, 0.5585, 0.8438], ["N", 0.9804, 0.212, 0.8974], ["O", 0.3112, 0.8231, 0.1076], ["O", 0.207, 0.2831, 0.9828], ["O", 0.3677, 0.4345, 0.0211], ["N", 0.4105, 0.1131, 0.3704], ["O", 0.9958, 0.805, 0.9708], ["Ta", 0.4368, 0.9134, 0.7027], ["Ta", 0.5912, 0.7186, 0.8331], ["O", 0.5262, 0.5988, 0.144], ["Ta", 0.3663, 0.2248, 0.0014], ["O", 0.6049, 0.0193, 0.2704], ["Ta", 0.7047, 0.9518, 0.9173], ["O", 0.8937, 0.3978, 0.7791], ["O", 0.6572, 0.1934, 0.4126], ["O", 0.4711, 0.7347, 0.9421], ["O", 0.5182, 0.2726, 0.9496], ["O", 0.2247, 0.2994, 0.4608]]}, "run_times": ["r²SCAN and HSE06 on the channel's crystal in our DFT code (4 atoms): 11 s on 16 vCPUs (Intel Xeon).", "melt, quench and vibrations of the glass with PET-MAD, 6 runs (99 atoms): 2,237 to 3,232 s each on 4 vCPUs (AMD EPYC).", "r²SCAN relaxation of the glass in our DFT code, 6 runs (99 atoms): 227 to 2,453 s each on 16 vCPUs (AMD EPYC, Intel Xeon).", "levels of the glass in our DFT code, once with HSE06 and twice with dielectric-dependent PBE0, 6 runs (99 atoms): 303 to 425 s each on 16 vCPUs (Intel Xeon).", "melt and quench of the insulator on the channel with PET-MAD, 10 runs (281 atoms): 1,267 to 1,944 s each on 16 vCPUs (AMD EPYC).", "r²SCAN relaxation of the stack in our DFT code, 10 runs (371 atoms): 346 to 812 s each on 16 vCPUs (AMD EPYC, Intel Xeon)."]}